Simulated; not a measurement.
{"formula": "Co2FeGeO6", "space_group": "R3", "property": "electric field gradients and quadrupole couplings", "method": {"name": "r²SCAN+U (U = 2.3 eV on Co and 2.5 eV on Fe)", "program": "dft", "known_error": "In our tests on 74 crystals, none a known magnet or with a U, 83 quadrupole couplings lay typically 10% from the measured ones, but small ones can be far off, and in four salts with nearly degenerate d orbitals Fe's Mössbauer splittings were mostly 1.6 to 3 times too large."}, "notes": ["The gradients are for atoms at rest. Vzz is the tensor's principal value of largest size. A coupling is the size of eQVzz/h, for the isotope's tabulated quadrupole moment Q (Stone, IAEA, INDC(NDS)-0833, 2021). A site's number counts its element's sites in the structure's order.", "The gradients are those of the magnetic state, whose order, uneven filling of the orbitals or slight distortion can give a site a gradient or an asymmetry that the structure's symmetry forbids. Where it makes a site's atoms differ, the largest is given. An NQR line leaves out the hyperfine field of that order, which would split it.", "The remaining notes are on the crystal's structure and ground state.", "In our tests on oxides, the gap in r²SCAN with a U missed measured ones by 0.5 eV on average, and was about as often too wide as too narrow.", "r²SCAN+U can choose the wrong magnetic order, or give one to a crystal that really has none."], "caution": "The crystal's structure or ground state is in some doubt; see the notes after the results.", "values": {"sites": {"Co1": {"Vzz_1e21_V_per_m2": -0.72, "asymmetry": 0.0, "Vzz_axis": "along c", "isotope": "59Co", "quadrupole_coupling_size_MHz": 7.35, "highest_NQR_line_MHz": 1.58}, "Co2": {"Vzz_1e21_V_per_m2": 9.83, "asymmetry": 0.0, "Vzz_axis": "along c", "isotope": "59Co", "quadrupole_coupling_size_MHz": 99.8, "highest_NQR_line_MHz": 21.4}, "Fe": {"Vzz_1e21_V_per_m2": 1.42, "asymmetry": 0.0}, "Ge": {"Vzz_1e21_V_per_m2": 1.83, "asymmetry": 0.0, "isotope": "73Ge", "quadrupole_coupling_size_MHz": 8.68, "highest_NQR_line_MHz": 1.45}, "O1": {"Vzz_1e21_V_per_m2": -6.66, "asymmetry": 0.03, "isotope": "17O", "quadrupole_coupling_size_MHz": 4.13, "highest_NQR_line_MHz": 1.24}, "O2": {"Vzz_1e21_V_per_m2": -7.26, "asymmetry": 0.42, "isotope": "17O", "quadrupole_coupling_size_MHz": 4.5, "highest_NQR_line_MHz": 1.31}}}, "structure": {"cell": {"a": 4.945, "c": 13.596}, "sites": [["Co", "3a", 0, 0, 0], ["Co", "3a", 0, 0, 0.4787], ["Fe", "3a", 0, 0, 0.2016], ["Ge", "3a", 0, 0, 0.6863], ["O", "9b", 0.0085, 0.6972, 0.5975], ["O", "9b", 0.0465, 0.3499, 0.7534]], "relaxed_in": "r²SCAN+U (U = 2.3 eV on Co and 2.5 eV on Fe)", "starting_structure": "a calculated one from the Alexandria database"}, "ground_state": {"method": "r²SCAN+U", "program": "dft", "energy_above_hull_meV_per_atom": 41, "magnetic_order": "antiferromagnetic"}, "notes_on_the_results": {"notes": ["By Löwdin's projections, Co1's d orbitals hold 7.25 electrons, and dxy + dx²−y² − (dxz + dyz)/2 − dz² is −0.05, with z along the axis of Vzz; Co2's d orbitals hold 7.23 electrons, and dxy + dx²−y² − (dxz + dyz)/2 − dz² is +0.30, with z along the axis of Vzz. These counts move charge from anions to cations, so they compare only between sites with like neighbours, and to about 0.03 electron. A positive imbalance makes Vzz more positive, but uneven p orbitals, which aren't counted, often outweigh it.", "The remaining notes are on the crystal's structure and ground state.", "The electrons with a U may settle in several states, and this is the lowest that a search found in this cell."]}, "run_times": {"this_property": ["r²SCAN+U single point with electric field gradients (20 atoms, 256 k-points, spin-polarised): 35 s on 16 vCPUs (AMD EPYC).", "r²SCAN+U single point (20 atoms, 256 k-points, spin-polarised): 39 s on 16 vCPUs (AMD EPYC).", "Together these used 20 vCPU-minutes."]}}